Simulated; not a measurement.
{"formula": "CdMn2TiO6", "space_group": "R3", "property": "effective masses", "method": {"name": "r²SCAN+U without spin–orbit coupling or phonons, as the bare bands' conductivity masses, averaged over each edge's carriers at 300 K", "program": "The DFT code and BoltzTraP2 26.3.1"}, "notes": ["A carrier's mass is the harmonic mean over directions.", "The distance to the next band is the least at one k-point, among the states within 0.1 eV of the edge.", "A density-of-states mass is that of one band with both spins which would hold as many carriers.", "The moments are held in their order, which a real crystal may have lost at 300 K. Another order, even of nearly the same energy, can halve or double a heavy mass.", "These masses can depend strongly on the U, and with the same U two codes differed by a quarter in one of our tests. Real carriers in such a crystal may hop as small polarons, which are left out.", "Coordinates of k are in the reciprocal axes of the conventional cell.", "The remaining notes are on the crystal's structure and ground state.", "In our tests on oxides, the gap in r²SCAN with a U missed measured ones by 0.5 eV on average, and was about as often too wide as too narrow.", "r²SCAN+U can choose the wrong magnetic order, or give one to a crystal that really has none."], "caution": "Some of these results are doubtful; see the notes after them.", "values": {"electron_mass_mₑ": 3.3, "electron_masses_by_direction_mₑ": {"in the ab plane": 3.8, "along c": 2.7}, "electron_density_of_states_mass_mₑ": 5.2, "effective_density_of_conduction_states_at_300_K_per_cm3": 3e+20, "conduction_bottom_at": "zone-boundary point k = (0, 0.5, 1)", "distance_to_the_next_conduction_band_of_its_spin_eV": 0.31, "distance_to_the_conduction_bottom_of_the_other_spin_eV": 1.13, "hole_mass_mₑ": 1.3, "hole_masses_by_direction_mₑ": {"in the ab plane": 1.4, "along c": 1.2}, "hole_density_of_states_mass_mₑ": 3.5, "effective_density_of_valence_states_at_300_K_per_cm3": 1.6e+20, "valence_top_at": "zone-boundary point k = (0.5, 0, 0.5)", "distance_to_the_next_valence_band_of_its_spin_eV": 0.34, "distance_to_the_valence_top_of_the_other_spin_eV": 1.47}, "structure": {"cell": {"a": 5.144, "c": 14.407}, "sites": [["Cd", "3a", 0, 0, 0], ["Mn", "3a", 0, 0, 0.2126], ["Mn", "3a", 0, 0, 0.7272], ["Ti", "3a", 0, 0, 0.5211], ["O", "9b", 0.0138, 0.6998, 0.1309], ["O", "9b", 0.072, 0.3439, 0.2814]], "relaxed_in": "r²SCAN+U (U = 1.7 eV on Mn and 1.4 eV on Ti)", "starting_structure": "a calculated one from the Alexandria database"}, "ground_state": {"method": "r²SCAN+U", "program": "dft", "energy_above_hull_meV_per_atom": 28, "magnetic_order": "ferromagnetic"}, "notes_on_the_results": {"notes": ["The gap of these bands, 1.06 eV, is well under HSE06's, 1.86, but HSE06 can overstate the gaps of such compounds, so either may be the nearer.", "The remaining notes are on the crystal's structure and ground state.", "The gap depends on the magnetic order: on the k-points of the final runs in r²SCAN+U, an order with opposed spins at +2.7 meV per Mn has a gap about 0.4 eV wider than the given order's."], "on_the_method": {"known_error": "We have no test on magnets or on bands as narrow as its electrons', whose masses depend strongly on the functional and the U, and whose real carriers often hop as small polarons."}}, "run_times": {"this_property": ["r²SCAN+U single point with band energies, 5 runs (10 atoms, 8×8×8 k-mesh, spin-polarised): from 21 s (bands at 78 k-points) to 59 s (bands at 320 k-points) on 16 vCPUs (Intel Xeon), summing to 3.3 min.", "BoltzTraP2, band interpolation and Boltzmann transport (10 atoms, 4 bands, 607 irreducible k-points): 8 s on 4 vCPUs (Intel Xeon).", "Together these used 54 vCPU-minutes."]}}